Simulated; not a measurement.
{"formula": "Sc4PdCu2Zn", "space_group": "R-3m", "property": "optical response and colour of a metal", "method": {"name": "r²SCAN", "program": "dft", "known_error": "In our tests on 21 metals, its reflectance near 633 nm missed the measured one by 4 percentage points in the median, but by 19 to 28 in copper, TiN and AuAl₂, and in an earlier test by 38 in VN."}, "notes": ["The spectrum is that of independent particles, without local fields or spin–orbit coupling. The free electrons' damping isn't calculated, but taken as 0.1 eV. The transitions between bands are smeared by 0.1 eV, and their lifetimes, which would smooth peaks and dips, are left out.", "A reflectance is a flat surface's at normal incidence, and the colour is that of its mirror reflection in daylight. They and ε are means over polarisations. The film is free-standing and has that mean ε, and the sunlight is AM1.5G. The sphere is far smaller than the wavelength, and a value for a range is a mean over photon energy. The dip is the lowest clear local minimum from 390 to 750 nm, and its place is only rough.", "r²SCAN puts the filled d bands of Cu too high, so any transitions from them begin too low, in a true metal by some tenths of an eV.", "The lowest plasmon is taken as the first energy at which ε₁ rises through zero with an ε₂ under 2, or under 5 if that zero is sharp. The strongest peak of energy loss can lie far higher. Over 8 eV ε₁ often grazes zero, so the plasmon can be many eV wide, and another zero could have counted. Its energy hasn't been tested against measurement."], "structure": {"cell": {"a": 4.63, "c": 22.743}, "sites": [["Sc", "6c", 0, 0, 0.1237], ["Sc", "6c", 0, 0, 0.3741], ["Pd", "3a", 0, 0, 0], ["Cu", "6c", 0, 0, 0.2461], ["Zn", "3b", 0, 0, 0.5]], "relaxed_in": "r²SCAN", "starting_structure": "a calculated one from the Alexandria database"}, "values": {"unscreened_plasma_energy_of_free_electrons_eV": 4.55, "least_unscreened_plasma_energy_over_polarisations_eV": 4.18, "polarisation_of_plasmon_and_onset": "across c", "lowest_plasmon_eV": 13.25, "interband_onset_eV": null, "reflectance_percent": {"450 nm": 33, "550 nm": 40, "633 nm": 45, "650 nm": 47}, "permittivity_at_633_nm": {"ε1": -2.1, "ε2": 7.8}, "dip_in_reflectance": {"wavelength_nm": 430, "reflectance_percent": 32}, "interband_ε2": {"0.5 eV": 95, "0.75 eV": 33, "1 eV": 16, "1.25 eV": 9.4, "1.5 eV": 9.0, "2 eV": 7.6, "3 eV": 7.9, "5 eV": 9.7}, "plasmonic_quality_−ε1/ε2_at_633_nm": 0.28, "colour_CIELAB": {"L*": 69, "a*": 2, "b*": 9, "C*": 9}, "sunlight_absorbed_by_an_opaque_piece_percent": 41, "daylight_through_a_10_nm_film_percent": 47, "width_of_hyperbolic_range_eV": 0.0, "absorption_of_a_small_sphere_in_water_um2_per_um3": {"400 to 700 nm": 26, "700 to 1350 nm": 8.8}, "mean_interband_ε2_from_800_to_2500_nm": 26}, "ground_state": {"method": "r²SCAN", "program": "dft", "energy_above_hull_meV_per_atom": 2, "magnetic_order": "none"}, "notes_on_the_results": {"notes": ["The free electrons' plasma energy is 4.55 eV (4.7 across c and 4.2 along c). The plasmon is given for light polarised across c, where the crystal conducts best. That polarisation's ε₁ first rises through zero at 2.37 eV, but with an ε₂ of 7.5 that is too damped to count as a plasmon. The lowest zero that is sharp, or has little loss, is the plasmon at 13.25 eV.", "Up to 8 eV, the mean ε₂ of the transitions between bands has a local peak of 11 at 5.3 eV. For light polarised across c, the ε₂ of the transitions between bands is already over 1 at 0.3 eV, the lowest energy that is looked at, so no onset is given. A clear window, in which it stays under 1 just above the plasmon, is looked for only where the plasmon lies under 5 eV.", "The absorption of a small sphere of it in water has no strong, clear peak between 0.5 and 5 eV. The sphere's plasmon needs ε₁ near −3.5 and a small ε₂."]}, "run_times": {"this_property": ["r²SCAN single point with independent-particle optics (8 atoms, 500 k-points, 67 empty bands, k·p interpolation between the k-points): 33 min on 4 vCPUs (AMD EPYC)."]}}